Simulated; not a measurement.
{"material": "amorphous Si₇₂Y₂₁Al₇ oxynitride with 50% N", "nominal_atomic_percent": {"Al": 2.81, "N": 29.9, "O": 29.9, "Si": 28.94, "Y": 8.44}, "how_its_cells_were_made": "The learned potential PET-MAD-S 1.6 cooled 6 melts of about 97 atoms (starting temperature 3900 to 4200 K) at 85 to 91 K/ps, with its pressure corrected to DFT's, to 45% of their starting temperature, and then to 300 K in a few ps. VASP, in r²SCAN+rVV10 without spin, then relaxed each glass's atoms and volume at 0 K. Springs kept the hot anions from pairing. So fast a quench leaves more disorder than a real glass has, and the composition may really crystallise or unmix.", "cells": 6, "density": {"method": "The volume that VASP's r²SCAN+rVV10 gave after the learned potential's quench.", "known_error": "It was 4% from the measured density (root mean square) in 45 oxide glasses and dense films.", "g_per_cm3": 3.42}, "thermal_conductivity": {"method": "Calculated by the harmonic theory of Allen and Feldman, in r²SCAN+rVV10 without spin, by our plane-wave PAW DFT code. That relaxed each cell's atoms again at its volume, to 0.003 eV/Å, and found its force constants by perturbation theory, at 500 eV and Γ. They were interpolated to 4×4×4 wavevectors, with the long-ranged forces of the Born charges. A mode's diffusivity sums its couplings to the others by the heat flux, and we gave that sum's delta function a Gaussian's standard deviation of 1.6 meV, which is four spacings of the lower half of the modes. The modes have Bose–Einstein statistics, and the structure is frozen at every temperature. Anharmonicity, the long free paths of sound waves, any electrons' heat and a film's interfaces are left out.", "known_error": "It usually reads low, and it failed its check on films. For about 55 bulk oxide glasses at room temperature, it gave a median 0.8 of the measured value, and 0.65 to 1.1 for eight in ten. About a quarter of those were measured as diffusivities, which we multiplied by our own heat capacities. For 19 oxide and nitride films the median was 0.8 too, but that range was 0.5 to 1.6, and it predicted the changes between one laboratory's films no better than assuming none. In–Zn and In–Ga–Zn oxides read 0.45 to 0.75, and no oxide of Hf or Zr could be checked. Other temperatures are nearly unchecked, and the cold values can be much lower still, as Si₃N₄'s was at 100 K.", "numerical_tests": "In tests on three to fourteen oxide cells each, other k-points, a higher cutoff or HSE06 moved the value at 300 K by under 2%. Twice the atoms moved Al₂O₃'s by 2%, and SiO₂'s by −1 ± 8%. VASP's force constants, with our own sum, agreed within 3% in two cells.", "at_300_k_w_per_m_k": 0.973, "its_standard_error_over_the_cells": 0.01, "by_cell_at_300_k_w_per_m_k": {"1": 0.964, "2": 1.01, "3": 1.01, "4": 0.925, "5": 0.991, "6": 0.941}, "thermal_diffusivity_at_300_k_mm2_per_s": 0.472, "by_temperature_w_per_m_k": {"100 K": 0.412, "150 K": 0.618, "200 K": 0.772, "250 K": 0.887, "300 K": 0.973, "400 K": 1.09, "500 K": 1.16, "600 K": 1.21}}, "minimum_thermal_conductivity": {"method": "Cahill and Pohl's formula, for comparison, with the speeds of sound from Voigt's averages of VASP's r²SCAN+rVV10 elastic constants. For those a learned potential proposed how the ions follow a strain.", "known_error": "For about 75 oxides and nitrides, the value at 300 K was a median 1.0 times the measured one, and 0.7 to 1.6 for eight in ten. Such cells' Young's moduli average about a fifth under the measured ones, so the speeds are probably a tenth low.", "longitudinal_and_transverse_speeds_km_per_s": [7.48, 4.21], "at_300_k_w_per_m_k": 1.3, "at_high_temperature_w_per_m_k": 1.7}, "thermodynamics": {"method": "Our harmonic sums over the same r²SCAN+rVV10 modes of our DFT code, at constant volume.", "known_error": "They weren't checked against measurements. They leave out anharmonicity, expansion, the glass transition and the configurational entropy.", "heat_capacity_j_per_g_k": {"100 K": 0.194, "150 K": 0.322, "200 K": 0.432, "250 K": 0.526, "300 K": 0.602, "400 K": 0.716, "500 K": 0.79, "600 K": 0.839}, "vibrational_entropy_at_300_k_j_per_k_and_mole_of_atoms": 13.5, "zero_point_energy_mev_per_atom": 98.4}, "vibrations": {"method": "Our sums over the same harmonic r²SCAN+rVV10 modes and Allen–Feldman diffusivities of our DFT code, with the cells pooled. A participation ratio is 1 where all atoms share a mode's energy equally.", "known_error": "They weren't checked against measurements. In four cells of various glasses, VASP's wavenumbers agreed within about 5 cm⁻¹ (root mean square). So small a cell describes the lowest band poorly, and overstates a localised mode's participation ratio.", "columns": ["per cent of the modes", "their mean diffusivity in mm²/s", "per cent of the conductivity at 300 K", "their mean participation ratio at Γ", "per cent of the infrared intensity at Γ, by the Born charges of every cell"], "by_wavenumber_per_cm": {"0 to 100": [3.8, 0.901, 11.9, 0.14, 0.6], "100 to 200": [11.9, 0.61, 23.9, 0.29, 2.2], "200 to 300": [12.8, 0.529, 20.8, 0.45, 3.1], "300 to 400": [13.1, 0.478, 17.2, 0.46, 4.8], "400 to 500": [11.9, 0.415, 11.8, 0.44, 8.0], "500 to 600": [8.6, 0.345, 6.0, 0.38, 8.1], "600 to 700": [7.0, 0.265, 3.0, 0.31, 5.8], "700 to 800": [7.0, 0.197, 1.8, 0.25, 12.6], "800 to 900": [7.6, 0.187, 1.4, 0.2, 19.7], "900 to 1000": [6.9, 0.203, 1.1, 0.16, 17.2], "1000 to 1100": [5.8, 0.233, 0.8, 0.14, 12.3], "1100 to 1200": [3.0, 0.179, 0.2, 0.07, 4.2], "1200 to 1300": [0.6, 0.052, 0.0, 0.03, 1.4]}}, "dielectric_response": {"method": "Perturbation theory in r²SCAN+rVV10 by our DFT code, on a shifted 2×2×2 mesh, with the ions' part from the harmonic modes at Γ. One soft mode can dominate that part in a cell, so these are medians over every cell.", "known_error": "These weren't themselves checked against measurements. In 356 oxide cells both constants were a median 2% above those of a method in VASP, whose static constant erred by about 25% against measured oxides. That one was 1.6 to 1.8 times too high for five of nine films with much La or Zr, and only 0.4 to 0.6 of the four highest measured constants, those of Nb₂O₅, SrTa₂O₆, LaLuO₃ and a bismuth borate.", "electronic_dielectric_constant": 3.55, "static_dielectric_constant": 10.4, "mean_born_charges_e": {"Al": 2.73, "N": -2.36, "O": -2.03, "Si": 3.21, "Y": 3.68}}, "run_times": ["r²SCAN+rVV10 relaxation, perturbation theory with a field and Allen–Feldman sums in our DFT code, 6 runs (97 atoms): 341 to 389 s each on 16 vCPUs (AMD EPYC)."]}